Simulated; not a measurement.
{"formula": "Pm2O3", "space_group": "P-3m1", "property": "lattice thermal conductivity", "of": {"temperature_K": 300}, "method": {"name": "the phonons' Boltzmann equation with three-phonon, four-phonon and isotope scattering, and wave-like tunnelling between branches, on forces from r²SCAN", "program": "Our DFT code, phono3py 4.13 and FourPhonon 1.3, with our own scripts for the force constants", "known_error": "In our test of r²SCAN near 300 K on 44 crystals that are bonded in three dimensions, it lay typically 13% above single crystals' measured values and 50% above polycrystals', and one in ten was off by a factor of 2."}, "notes": ["The conductivity is a mean over directions, for the perfect lattice as it is at 0 K, whether or not that survives to this temperature.", "The force constants were fitted to the forces in 114 randomly displaced supercells, with Born charges found by perturbation theory in our DFT code with r²SCAN.", "The strongest bonds set the cubic forces' share, which says little of a loosely held atom.", "The carriers' medians are weighted by the heat that each mode carries, and that of the free path needn't be the product of the other two. These medians follow whichever modes still carry the heat, so more scattering can raise them.", "Branches are counted from the lowest at each wavevector.", "The phonons' mesh has 2,475 wavevectors, and a listed mode's share of the heat is that of all its equivalent wavevectors together. The modes nearest Γ also stand for the longer waves that the mesh misses, so their shares, and those of the lowest frequencies, depend on the mesh.", "Tunnelling between branches is in the conductivity, and is left out of the shares of the heat and of the medians.", "The 4f levels of Pm, which scatter phonons and hold heat in a real crystal, are left out.", "Pm is taken as one isotope, and the defects that radioactive decay leaves in a real crystal, which lower its conductivity, are left out.", "Wavevectors q are in the reciprocal axes of the conventional cell.", "Our tests of these vibrations against measurement had no crystal with a partly filled 4f shell in the core.", "The remaining notes are on the crystal's structure and ground state.", "A real form can lie above another if it is made at high pressure or temperature. DFT can also misrank two forms, as r²SCAN puts rutile above anatase, and hcp Co above bcc.", "Pm is calculated as trivalent, with its 4f electrons held in the core, so their moment and levels are left out. Its PAW file is pslibrary's, regenerated with an added f projector that was set by agreement with VASP.", "The gap in r²SCAN is usually too narrow, but the 4f levels that are left out, above all Pr's and Tb's, can really lie inside a wide gap, and make the real one narrower still."], "caution": "The crystal's structure or ground state is in some doubt; see the notes after the results.", "structure": {"cell": {"a": 3.812, "c": 5.983}, "sites": [["Pm", "2d", "1/3", "2/3", 0.2481], ["O", "1a", 0, 0, 0], ["O", "2d", "1/3", "2/3", 0.6455]], "relaxed_in": "r²SCAN", "starting_structure": "a calculated one from the Materials Project"}, "values": {"conductivity_W_per_m_K": 5.7, "conductivity_by_axis_W_per_m_K": {"a": 5.8, "b": 5.8, "c": 5.5}, "isotopically_pure_conductivity_W_per_m_K": 5.7, "conductivity_in_100_nm_grains_W_per_m_K": 4.2, "conductivity_by_axis_within_one_100_nm_grain_W_per_m_K": {"a": 4.3, "b": 4.3, "c": 3.9}, "frequency_below_which_heat_is_carried_in_100_nm_grains_cm-1": {"50%": 92, "90%": 345}, "percent_of_heat_by_the_lowest_three_branches_in_100_nm_grains": 60, "lattice_thermal_diffusivity_mm2_per_s": 2.5, "isochoric_heat_capacity_MJ_per_m3_K": 2.29, "heat_carriers": {"median_free_path_nm": 16, "median_speed_km_per_s": 3.1, "median_lifetime_ps": 5.4, "percent_of_heat_capacity_that_carries_half_the_heat": 1.8}, "frequency_below_which_heat_is_carried_cm-1": {"50%": 68, "90%": 278}, "percent_of_heat_by_frequency_cm-1": {"0 to 50": 35, "50 to 100": 30, "100 to 150": 14, "150 to 200": 5, "200 to 250": 3, "250 to 300": 3, "300 to 350": 1, "350 to 400": 4, "over 400": 4}, "percent_of_heat_by_branch": {"1": 19, "2": 30, "3": 21, "4": 5, "5": 7, "6": 4, "7 to 15": 13}, "modes_that_carry_the_most_heat": [{"branch": 2, "at": "q = (0, 1/15, 1/11)", "equivalent_wavevectors": 6, "frequency_cm-1": 30, "speed_km_per_s": 3.5, "lifetime_ps": 100, "percent_of_heat": 4.9}, {"branch": 1, "at": "q = (0, 1/15, 1/11)", "equivalent_wavevectors": 6, "frequency_cm-1": 24, "speed_km_per_s": 3.6, "lifetime_ps": 88, "percent_of_heat": 4.5}, {"branch": 3, "at": "q = (1/15, 0, 0)", "equivalent_wavevectors": 6, "frequency_cm-1": 38, "speed_km_per_s": 5.9, "lifetime_ps": 25, "percent_of_heat": 4.3}, {"branch": 3, "at": "q = (1/15, 0, 1/11)", "equivalent_wavevectors": 6, "frequency_cm-1": 52, "speed_km_per_s": 6.0, "lifetime_ps": 17, "percent_of_heat": 2.3}, {"branch": 1, "at": "q = (1/15, 0, 0)", "equivalent_wavevectors": 6, "frequency_cm-1": 17, "speed_km_per_s": 3.3, "lifetime_ps": 42, "percent_of_heat": 2.2}, {"branch": 2, "at": "q = (1/15, 1/15, 1/11)", "equivalent_wavevectors": 12, "frequency_cm-1": 39, "speed_km_per_s": 3.9, "lifetime_ps": 21, "percent_of_heat": 2.0}, {"branch": 3, "at": "q = (0, 0, 1/11)", "equivalent_wavevectors": 2, "frequency_cm-1": 23, "speed_km_per_s": 4.6, "lifetime_ps": 74, "percent_of_heat": 1.9}, {"branch": 2, "at": "q = (1/15, 0, 0)", "equivalent_wavevectors": 6, "frequency_cm-1": 20, "speed_km_per_s": 3.4, "lifetime_ps": 27, "percent_of_heat": 1.6}], "heat_capacity_weighted_anharmonic_linewidth_percent_of_frequency": 2.9, "cubic_forces_at_classical_thermal_displacements_percent_of_harmonic": 15, "four_phonon_percent_of_heat_carrying_phonons_scattering": 13, "tunnelling_percent_of_conductivity": 5}, "ground_state": {"method": "r²SCAN", "program": "our DFT code", "energy_above_hull_meV_per_atom": 11, "magnetic_order_without_4f_moments": "none"}, "notes_on_the_results": {"notes": ["The conductivity would be 15% higher without four-phonon scattering, and unchanged in the relaxation-time approximation.", "Our own correction for the longest sound waves, which phono3py's mesh samples poorly, gives 9% of the conductivity.", "The grains' walls are taken to scatter every phonon. The conductivity in grains includes 0.28 W/(m K) of tunnelling, which was calculated again with the walls' scattering added to the modes' widths. The values by axis within one grain include tunnelling.", "Tunnelling isn't calculated again for the mean values without four-phonon scattering and with one isotope of each element, but is held at 0.29 W/(m K).", "By the fitted force constants, the lowest optical mode at Γ is 108 cm⁻¹, moving the atoms mostly perpendicular to c, with 97% of its kinetic energy on Pm; and the lowest mode of the waves that double the cell, at A, is 64 cm⁻¹, moving the atoms mostly perpendicular to c, with 93% of its kinetic energy on Pm. A mode can be low because its atoms are heavy, so these shares needn't show which atom is held most loosely.", "A separate calculation of its harmonic spectrum, by frozen waves, found no imaginary mode at its own wavevectors.", "The remaining notes are on the crystal's structure and ground state.", "The crystal lies 11 meV per atom above another structure of this formula, one from the Materials Project in space group Ia-3."]}, "run_times": {"this_property": ["Drawing of randomly displaced supercells: 1 s on 4 vCPUs (AMD EPYC).", "Our DFT code, r²SCAN single point, 118 runs: from 6 s (20 atoms, 2×2×2 k-mesh) to 24 s (30 atoms, 18 k-points) on 4 vCPUs (AMD EPYC), summing to 20 min.", "Our DFT code, r²SCAN DFPT permittivity and Born charges with their ground state (5 atoms, 144 k-points, 144-point k-mesh for the field's response in a reduced basis, 864-point k-mesh for the sum of the electric susceptibility): 64 s on 4 vCPUs (AMD EPYC).", "phono3py and FourPhonon, phonon Boltzmann transport with three-phonon scattering and randomly sampled four-phonon processes, after a fit of force constants to given forces (5 atoms, 2,475 three-phonon q-points): 2.9 min on 16 vCPUs (AMD EPYC).", "Together these used 2.2 vCPU-hours."]}}